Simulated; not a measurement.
{"step": "Ru(acac)2(CO)* → Ru(acac)2* + CO*", "abbreviations": {"acac": "acetylacetonate, C5H7O2"}, "face": "RuAl(110)", "about": "Part of a network of reactions for the thermal atomic layer deposition of RuAl on itself. The slab was cut from the crystal at rev-vdW-DF2's lattice (a = 2.993 Å), and is 6.3 Å thick, with its lowest 50% of atoms held and Al and Ru outermost. In rev-vdW-DF2 its surface energy is 42% above that of the lowest face that was tried, (100), at chemical potentials midway between those of the film's equilibria with its two neighbouring solids. In rev-vdW-DF2's tests of this slab with Cl, CO and an adatom, a finer k-mesh than the energies' moved an energy of adsorption by up to 0.007 eV (0.4%), a wider cell (where the site was the same) by 0.01 eV (0.6%), and more held layers by 0.05 eV (2.7%), where the percentages are of those energies' mean size. The clean slab has no moment in rev-vdW-DF2, but r²SCAN+rVV10 has a magnetic state that is 1 meV an atom lower, which isn't used.", "method": "Plane-wave PAW DFT in our DFT code. rev-vdW-DF2 made the structures and vibrations, from starts that learned potentials proposed, and r²SCAN+rVV10, optB88-vdW and RPBE are single points on those structures. optB88-vdW is close kin to rev-vdW-DF2, so their agreement shows little, and RPBE has no dispersion, so it binds large fragments too weakly. A star marks what is adsorbed. Each fragment is alone in its cell on a clean face, where a film that grows is crowded and rough. Energies are electronic, with no zero-point energy unless they say so. The slab is Al56Ru56, with its lowest 56 atoms held, in a cell of 1.77 nm² by 25 Å, with a dipole correction. Its k-mesh is 2×2 shifted for structures and 3×3 shifted for energies, which are extrapolated from a Gaussian smearing of 0.2 eV. Each energy had a search for lower electronic states. rev-vdW-DF2's also tested for a magnet, and the other methods have spin only where it found one. Wavenumbers are with the slab held still, so by the reduced mass the stretch of a bond to one of its atoms is too low, by up to about half where that atom is much the lighter. Reactants and products are each at their lowest found, and apart, from runs that aren't among those timed here. Atoms count as bonded within 1.22 times the sum of their covalent radii plus 0.1 Å, and hollows of different stacking aren't told apart.", "search": "The learned potential PET-MAD began 18 scans and 40 guesses with the bonds half made, and refined the lowest, which it also tried at 24 other places. Another learned potential climbed from 32 copies of the lowest tops. DFT tried 3 of the lowest paths, and a lower one may exist. Moves between sites and conformers are taken to be faster than the step. One calculator jumped between all these structures, which is the likely cause of any warning on its trajectory's energy.", "known_errors": ["Against 15 barriers of small molecules on Ru, Rh, Ir and NiAl, derived from measurements (three are those of functionals that match molecular beams, one of them RPBE), the mean absolute error was 0.41 eV (46% of the mean size) in rev-vdW-DF2, 0.50 (55%) in r²SCAN+rVV10, 0.35 (39%) in optB88-vdW and 0.16 (18%) in RPBE. On average rev-vdW-DF2 put the 7 from the gas 0.56 eV (77%) too low, the 5 splittings on the surface 0.29 eV (31%) too low and the 3 recombinations 0.28 eV (22%) too high. In rev-vdW-DF2, 29 differences between them of over 0.2 eV (0.87 on average) were 58% off, and 86% had the right sign. So rev-vdW-DF2 missed our pass mark (0.2 eV and 25%, with differences under 50% off and 85% right in sign). RPBE met it. Trends between faces are barely tested. No measured case had a halogen, a precursor or a large ligand, or was on Mo or a silicide.", "In all 26 whole reactions that were checked against tabulated enthalpies (of metal halides, carbonyls and RuO₄), all four methods put the way from the gaseous precursor to the film too far uphill, by a mean 1.6 to 1.9 eV a molecule (47% to 57% of the mean size). Their spread doesn't show this error, and how it's shared among the steps is unknown.", "A random 162 steps were searched again on PET-MAD alone, about three times as hard and from another seed. In rev-vdW-DF2 its top was over 0.1 eV lower (about 14% of a typical barrier) in 24, and that much higher in 11. Only 10 of the lower ones were converged saddles that lead to the products, and those were at most 0.5 eV lower.", "As a test of the program alone, VASP made r²SCAN+rVV10 single points on the same structures for 1099 steps of smaller fragments without spin. Its barriers differed from our DFT code's by a mean 0.004 eV (0.6% of their mean size), and by at most 0.03."], "outcome": "The top is a saddle that was converged on DFT's forces, with a negative curvature along its mode. DFT relaxations from its two sides gave the structures before and after it. Those could stop at 0.05 eV/Å, so either may be a shelf and no true minimum.", "top_above_the_reactants_eV": {"r²SCAN+rVV10": 0.82, "optB88-vdW": 0.82, "RPBE": 0.63}, "reaction_energy_eV": {"rev-vdW-DF2": -0.38, "r²SCAN+rVV10": -0.38, "optB88-vdW": -0.31, "RPBE": -0.34, "range": "0.07 eV, 20% of their mean size (0.07 eV without RPBE)", "signs": "agree"}, "rates": {"about": "By transition-state theory, at kT/h over the highest in free energy of the top and the two sides, with no tunnelling, diffusion or count of equivalent paths. Where two fragments meet, a constant is per site, and is to be multiplied by both coverages. The adsorbate's atoms vibrate harmonically on a rigid slab, with imaginary modes and those under 50 cm⁻¹ raised to that, which understates the entropy of what is loosely bound.", "°C": [200, 300, 400], "forward": {"rev-vdW-DF2_zero_point_change_to_the_top_eV": 0.01, "rev-vdW-DF2_prefactor_over_the_top_at_300_°C_per_s": "1.5e+13", "log10_rate_constant_per_s": {"rev-vdW-DF2": [4.1, 5.7, 6.9], "r²SCAN+rVV10": [4.3, 5.9, 7.0], "optB88-vdW": [4.3, 5.8, 7.0], "RPBE": [6.3, 7.6, 8.4], "range": [2.2, 1.9, 1.5], "range_without_RPBE": [0.2, 0.2, 0.1]}}, "backward": {"rev-vdW-DF2_zero_point_change_to_the_top_eV": -0.01, "rev-vdW-DF2_prefactor_over_the_top_at_300_°C_per_s": "5.2e+13", "log10_rate_constant_per_s": {"rev-vdW-DF2": [0.8, 3.1, 4.7], "r²SCAN+rVV10": [0.9, 3.2, 4.8], "optB88-vdW": [1.6, 3.8, 5.3], "RPBE": [3.4, 5.3, 6.6], "range": [2.6, 2.2, 1.9], "range_without_RPBE": [0.8, 0.7, 0.6]}}}, "in_rev-vdW-DF2": {"apart": {"Ru(acac)2(CO)*": "Ru to 1 Al and 2 Ru; C to 1 Ru (×6); O to 1 Al (×2); O to 2 Al and 1 Ru", "Ru(acac)2*": "Ru to 2 Al and 2 Ru; C to 1 Ru (×5); O to 1 Ru (×2); O to 1 Al; O to 1 Al and 1 Ru", "CO*": "C to 1 Ru"}, "along_the_path": {"before": {"eV_against_the_top_on_the_structures_mesh": -0.58, "parting_Ru1–C30_Å": 2.07, "bonded": "Ru to 2 Al and 2 Ru; C to 1 Ru (×5); O to 1 Al; O to 1 Al and 1 Ru"}, "top": {"eV_against_the_top_on_the_structures_mesh": 0.0, "parting_Ru1–C30_Å": 3.23, "bonded": "Ru to 2 Al and 2 Ru; C to 1 Ru (×3); O to 1 Al; C to 1 Al and 1 Ru; O to 1 Al and 1 Ru; C to 1 Al and 2 Ru"}, "after": {"eV_against_the_top_on_the_structures_mesh": -0.03, "parting_Ru1–C30_Å": 3.38, "bonded": "Ru to 2 Al and 2 Ru; C to 1 Ru (×3); O to 1 Al; C to 1 Al and 1 Ru; O to 1 Al and 1 Ru; C to 1 Al and 2 Ru"}}, "at_the_top": {"bonds_to_the_slab_Å": {"Ru1–Al(s)": [2.45, 2.63], "Ru1–Ru(s)": [2.53, 3.06], "C8–Ru(s)": [2.32], "C20–Ru(s)": [2.25], "O21–Al(s)": [1.97], "C22–Ru(s)": [2.14], "C24–Ru(s)": [2.33], "C24–Al(s)": [2.51], "O29–Al(s)": [1.89], "O29–Ru(s)": [2.25], "C30–Ru(s)": [1.91, 2.37], "C30–Al(s)": [2.49]}, "own_bonds_Å": {"C2–C6": 1.5, "Ru1–O7": 2.02, "C6–O7": 1.29, "C6–C8": 1.44, "C8–C10": 1.45, "C10–C11": 1.5, "Ru1–O15": 2.15, "C10–O15": 1.27, "C16–C20": 1.51, "Ru1–O21": 2.04, "C20–O21": 1.41, "C20–C22": 1.43, "C22–C24": 1.45, "C24–C25": 1.52, "C24–O29": 1.42, "C30–O31": 1.19}, "bader_charge_e": -2.56, "bader_charges_e": {"Ru1": 0.26, "C2": 0.01, "C6": 0.69, "O7": -1.1, "C8": -0.13, "C10": 0.79, "C11": 0.0, "O15": -1.11, "C16": 0.04, "C20": 0.36, "O21": -1.18, "C22": -0.13, "C24": 0.25, "C25": 0.02, "O29": -1.22, "C30": 0.57, "O31": -1.1}, "work_function_eV": {"clean": 4.91, "with_it": 4.26}, "d_band_centre_of_the_bonded_atoms_when_clean_eV": -0.83, "largest_move_of_a_slab_atom_Å": 0.21, "wavenumbers_cm-1": "140i 53 66 81 91 100 117 127 129 150 158 160 165 172 186 195 202 206 224 228 245 253 268 275 283 289 303 363 392 396 415 444 448 463 481 508 554 559 568 577 586 657 745 816 818 845 892 916 941 965 972 986 990 998 1001 1007 1047 1106 1154 1224 1236 1273 1335 1338 1339 1353 1355 1386 1393 1398 1408 1414 1415 1425 1427 1431 1438 1483 1774 2895 2911 2924 2934 2949 2974 2987 2994 2999 3029 3031 3039 3052 3054", "structure_Å": "Ru1 0.00 0.00 1.91; C2 3.44 2.24 3.26; H3 3.35 2.11 4.35; H4 4.19 1.53 2.89; H5 3.76 3.27 3.05; C6 2.09 1.95 2.66; O7 1.79 0.70 2.54; C8 1.13 3.01 2.49; H9 1.52 4.01 2.72; C10 -0.21 2.78 2.96; C11 -1.00 3.95 3.48; H12 -0.67 4.90 3.03; H13 -0.86 4.02 4.57; H14 -2.08 3.81 3.29; O15 -0.75 1.64 3.07; C16 -3.55 -2.14 3.04; H17 -3.18 -3.14 2.74; H18 -4.65 -2.15 2.99; H19 -3.24 -1.97 4.09; C20 -2.94 -1.08 2.17; O21 -1.56 -1.31 2.03; C22 -3.34 0.30 2.12; H23 -2.57 1.07 2.27; C24 -4.68 0.77 1.89; C25 -5.84 0.45 2.82; H26 -5.64 0.95 3.79; H27 -6.79 0.84 2.43; H28 -5.95 -0.63 2.99; O29 -4.67 2.14 1.52; C30 0.40 -3.19 1.59; O31 0.12 -3.62 2.66; Al(s) 1.32 0.38 -0.12; Al(s) -1.26 -1.43 0.09; Ru(s) -1.19 1.21 0.04; Ru(s) 1.20 -2.21 0.16; Ru(s) 1.25 3.03 0.17; Ru(s) -3.73 -0.45 0.15; Al(s) -6.15 0.33 -0.09; Al(s) -3.60 2.19 -0.03; Ru(s) -6.10 2.99 0.00; Al(s) 1.32 -4.80 -0.07; Ru(s) -1.17 -4.01 0.02"}}, "notes": ["Whatever has over nine atoms other than H is in a wider cell than the rest. Each energy is taken against its own cell's clean slab."], "run_times": ["a search for a fragment's poses with the learned potential PET-MAD (143 atoms): 1,176 s on 16 vCPUs (Intel Xeon).", "a search for a step's saddles with the learned potential PET-MAD (143 atoms): 3,331 s on 16 vCPUs (Intel Xeon).", "rev-vdW-DF2 search for a saddle and its ends in our DFT code, with the learned potential PET-MAD choosing the steps, 2 runs (143 atoms): 1,154 to 2,853 s each on 16 vCPUs (AMD EPYC, Intel Xeon).", "rev-vdW-DF2 relaxation of a slab in our DFT code (112 atoms): 59 s on 16 vCPUs (Intel Xeon).", "rev-vdW-DF2 single point on a slab in our DFT code, with a search for lower electronic states, 3 runs (112 to 143 atoms): 43 to 1,091 s each on 16 vCPUs (AMD EPYC, Intel Xeon).", "r²SCAN+rVV10 single point on a slab in our DFT code, with a search for lower electronic states, 2 runs (112 to 143 atoms): 177 to 297 s each on 16 vCPUs (AMD EPYC).", "optB88-vdW single point on a slab in our DFT code, with a search for lower electronic states, 2 runs (112 to 143 atoms): 201 to 302 s each on 16 vCPUs (Intel Xeon).", "RPBE single point on a slab in our DFT code, with a search for lower electronic states, 2 runs (112 to 143 atoms): 69 to 110 s each on 16 vCPUs (AMD EPYC).", "searches for saddles and their ends with a learned potential, and not DFT (143 atoms): 38 s on one shared H100.", "rev-vdW-DF2 force constants of an adsorbate by finite differences in our DFT code, 6 runs (143 atoms): 894 to 1,486 s each on 16 vCPUs (AMD EPYC, Intel Xeon)."]}